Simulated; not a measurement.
{"formula": "VCoRuZn", "space_group": "F-43m", "property": "Mössbauer parameters", "of": {"nucleus": "99Ru"}, "method": {"name": "r²SCAN", "program": "dft", "known_error": "In our tests its isomer shifts missed 11 measured ones by 0.06 mm/s on average, of a range of 1.9."}, "notes": ["The parameters are for atoms at rest. Velocities are for the γ ray of 89.4 keV. The coupling is eQVzz, for the excited level's tabulated quadrupole moment Q of +231 mb (Stone, IAEA, INDC(NDS)-0833, 2021).", "The hyperfine field rests on the calculated magnetic order, leaves out its orbital and dipolar parts, which can be as large, and isn't given as a value. In our tests on two oxides, with parallel spins, it was 0.9 and 2.9 times the measured one.", "The isomer shift is against Ru metal, from the density at the nucleus by a straight line that is fitted to the measured shifts of 11 sites. Four of those are complex ions, which we calculated in salts of our own choice. We haven't compared this nucleus's calculated couplings with measured ones.", "The gradients are those of the magnetic state, whose order, uneven filling of the orbitals or slight distortion can give a site a gradient or an asymmetry that the structure's symmetry forbids.", "The remaining notes are on the crystal's structure and ground state.", "r²SCAN puts the magnetic metals Cr, Fe and Co too low in energy beside many of their compounds, so one that has been made can seem unstable, most of all where that element is among its competing phases.", "r²SCAN can give a metal moments that are too large, or that the real one lacks, and can choose the wrong order."], "values": {"sites": {"Ru": {"isomer_shift_mm_per_s": -0.13, "quadrupole_coupling_mm_per_s": 0.01, "Vzz_1e21_V_per_m2": 0.065, "asymmetry": 0, "Vzz_axis": "along ⟨100⟩", "contact_hyperfine_field_T": null}}}, "structure": {"cell": {"a": 5.833}, "sites": [["V", "4a", 0, 0, 0], ["Co", "4c", 0.25, 0.25, 0.25], ["Ru", "4d", 0.75, 0.75, 0.75], ["Zn", "4b", 0.5, 0.5, 0.5]], "relaxed_in": "r²SCAN", "starting_structure": "a calculated one from the Open Quantum Materials Database"}, "ground_state": {"method": "r²SCAN", "program": "dft", "energy_above_hull_meV_per_atom": 38, "magnetic_order": "antiferromagnetic"}, "notes_on_the_results": {"notes": ["At Ru the calculation gives a contact hyperfine field of size 7.5 T.", "By Löwdin's projections, Ru's d orbitals hold 7.62 electrons, and dxy + dx²−y² − (dxz + dyz)/2 − dz² is 0.00, with z along the axis of Vzz. These counts move charge from anions to cations, so they compare only between sites with like neighbours, and to about 0.03 electron. A positive imbalance makes Vzz more positive, but uneven p orbitals, which aren't counted, often outweigh it.", "The structure's symmetry would allow no gradient at Ru, but the magnetic order, or a distortion too slight to be shown, breaks that symmetry."]}, "run_times": {"this_property": ["r²SCAN single point with electric field gradients, 2 runs (8 atoms, spin-polarised): 94 s (1,792 k-points) and 3.0 min (3,920 k-points) on 16 vCPUs (AMD EPYC).", "r²SCAN single point (8 atoms, 2,048 k-points, spin-polarised): 1.9 min on 16 vCPUs (AMD EPYC).", "Together these used 1.7 vCPU-hours."]}}